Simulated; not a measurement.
{"formula": "AgZnGa2", "space_group": "C2/c", "property": "optical response and colour of a metal", "method": {"name": "r²SCAN", "program": "dft", "known_error": "In our tests on 21 metals, its reflectance near 633 nm missed the measured one by 4 percentage points in the median, but by 19 to 28 in copper, TiN and AuAl₂, and in an earlier test by 38 in VN."}, "notes": ["The spectrum is that of independent particles, without local fields or spin–orbit coupling. The free electrons' damping isn't calculated, but taken as 0.1 eV. The transitions between bands are smeared by 0.1 eV, and their lifetimes, which would smooth peaks and dips, are left out.", "A reflectance is a flat surface's at normal incidence, and the colour is that of its mirror reflection in daylight. They and ε are means over polarisations. The film is free-standing and has that mean ε, and the sunlight is AM1.5G. The sphere is far smaller than the wavelength, and a value for a range is a mean over photon energy.", "r²SCAN puts the filled d bands of Ag too high, so any transitions from them begin too low, in a true metal by some tenths of an eV.", "The lowest plasmon is taken as the first energy at which ε₁ rises through zero with an ε₂ under 2, or under 5 if that zero is sharp. The strongest peak of energy loss can lie far higher. Over 8 eV ε₁ often grazes zero, so the plasmon can be many eV wide, and another zero could have counted. Its energy hasn't been tested against measurement."], "caution": "The crystal's structure or ground state is in some doubt; see the notes after the results.", "values": {"unscreened_plasma_energy_of_free_electrons_eV": 6.94, "least_unscreened_plasma_energy_over_polarisations_eV": 6.19, "polarisation_of_plasmon_and_onset": "in the direction in which the crystal conducts best", "lowest_plasmon_eV": 12.67, "interband_onset_eV": null, "reflectance_percent": {"450 nm": 76, "550 nm": 78, "633 nm": 78, "650 nm": 78}, "permittivity_at_633_nm": {"ε1": -28, "ε2": 32}, "interband_ε2": {"0.5 eV": 124, "0.75 eV": 92, "1 eV": 61, "1.25 eV": 53, "1.5 eV": 47, "2 eV": 30, "3 eV": 13, "5 eV": 2.9}, "plasmonic_quality_−ε1/ε2_at_633_nm": 0.87, "colour_CIELAB": {"L*": 91, "a*": 0, "b*": 1, "C*": 1}, "sunlight_absorbed_by_an_opaque_piece_percent": 22, "daylight_through_a_10_nm_film_percent": 13, "width_of_hyperbolic_range_eV": 0.0, "absorption_of_a_small_sphere_in_water_um2_per_um3": {"400 to 700 nm": 7.1, "700 to 1350 nm": 2.2}, "mean_interband_ε2_from_800_to_2500_nm": 73}, "structure": {"cell": {"a": 9.222, "b": 6.751, "c": 4.696, "beta": 112.55}, "sites": [["Ag", "4e", 0, 0.1645, 0.25], ["Zn", "4e", 0, 0.5987, 0.25], ["Ga", "8f", 0.2375, 0.1125, 0.7778]], "relaxed_in": "r²SCAN", "starting_structure": "a calculated one from the Alexandria database"}, "ground_state": {"method": "r²SCAN", "program": "dft", "energy_above_hull_meV_per_atom": 85, "magnetic_order": "none"}, "notes_on_the_results": {"notes": ["The free electrons' plasma energy is 6.94 eV (7.6 at 21° from a, 6.9 along b and 6.2 at 43° from c). The plasmon is given for light polarised in the direction in which the crystal conducts best. With the transitions between bands, the lowest plasmon lies at 12.67 eV, where that polarisation's ε₁ rises through zero and ε₂, with the free electrons' part, is 0.67.", "Up to 8 eV, the mean ε₂ of the transitions between bands has a local peak of 126 at 0.5 eV. For light polarised in the direction in which the crystal conducts best, the ε₂ of the transitions between bands is already over 1 at 0.3 eV, the lowest energy that is looked at, so no onset is given. A clear window, in which it stays under 1 just above the plasmon, is looked for only where the plasmon lies under 5 eV.", "At 633 nm, by axis, ε is −36 + 30i at 13° from c, −33 + 29i along b and −14 + 36i at 35° from a. Depending on the polarisation, the reflectance runs from 70 to 82%, a contrast of 12 points.", "The absorption of a small sphere of it in water has no strong, clear peak between 0.5 and 5 eV, but rises to 113 μm² per μm³ by 5 eV. The sphere's plasmon needs ε₁ near −3.5 and a small ε₂.", "The remaining notes are on the crystal's structure and ground state.", "The crystal's relaxation moved far from the starting structure."]}, "run_times": {"this_property": ["r²SCAN single point with independent-particle optics (8 atoms, 441 k-points, 99 bands, k·p interpolation between the k-points): 2.0 min on 4 vCPUs (Intel Xeon)."]}}